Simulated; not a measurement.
{"formula": "MgHgS2", "space_group": "Pna2_1", "property": "band gap", "method": {"name": "HSE06, without phonons or spin–orbit coupling, but for the values that name the coupling", "program": "dft", "known_error": "In our tests on 150 semiconductors to which it gave 1 to 4 eV, HSE06 missed the measured gap by 0.3 eV on average, and was up to about 1 eV too narrow in ionic ones."}, "notes": ["The change that spin–orbit coupling makes to the gap is from HSE06 made self-consistent with it."], "values": {"band_gap_eV": 2.36, "gap_type": "direct", "valence_top_at": "Γ", "conduction_bottom_at": "Γ", "least_direct_gap_eV": 2.36, "band_gap_with_spin_orbit_eV": 2.35, "least_direct_gap_with_spin_orbit_eV": 2.35}, "structure": {"cell": {"a": 7.107, "b": 8.167, "c": 6.687}, "sites": [["Mg", "4a", 0.0837, 0.1247, 0], ["Hg", "4a", 0.0874, 0.624, 0.0017], ["S", "4a", 0.0745, 0.1175, 0.3661], ["S", "4a", 0.0894, 0.6334, 0.3859]], "relaxed_in": "r²SCAN", "starting_structure": "a calculated one from the Alexandria database"}, "ground_state": {"method": "r²SCAN", "program": "dft", "energy_above_hull_meV_per_atom": 35, "band_gap_eV": 1.8, "band_gap_with_spin_orbit_eV": 1.78, "magnetic_order": "none"}, "run_times": {"this_property": ["HSE06 single point with band energies (16 atoms, 36 k-points, bands at 4 k-points): 69 s on 16 vCPUs (AMD EPYC).", "HSE06 single point (16 atoms, 12 k-points): 26 s on 16 vCPUs (AMD EPYC).", "HSE06+SOC single point (16 atoms, 12 k-points): 1.7 min on 16 vCPUs (AMD EPYC).", "Together these used 53 vCPU-minutes."]}}